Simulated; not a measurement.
{"formula": "CuAl2O4", "space_group": "Fd-3m", "property": "surface energy and work function", "of": {"face": "(1 0 0)", "terminations": ["half a plane of Cu, with 2 O at 0.88 Å beneath it as cut", "half a plane of Cu, with 2 O at 0.91 Å beneath it as cut"]}, "method": {"name": "r²SCAN on a slab", "program": "dft"}, "notes": ["The cut leaves half of one plane on each side, and a face that ends in a whole plane can have very different values.", "The cut breaks 12.3 Al–O (1.90 to 1.94 Å) and 6.1 Cu–O (1.87 to 1.98 Å) bonds per nm², for the two new faces together.", "The slab's two sides differ, so its energy and stress are their means, and any pair of numbers is in the order of the terminations.", "The slab is bare and stoichiometric. A learned potential (PET-OMat) chose its cut and starting positions, from which r²SCAN relaxed it, with its middle held.", "The remaining notes are on the crystal's structure and ground state.", "A real form can lie above another if it is made at high pressure or temperature. DFT can also misrank two forms, as r²SCAN puts rutile above anatase, and hcp Co above bcc.", "Without a U, r²SCAN can turn an insulating oxide or halide with moments into a metal.", "r²SCAN can give a metal moments that are too large, or that the real one lacks, and can choose the wrong order."], "caution": "Some of these results are doubtful; see the notes after them.", "structure": {"origin_choice": 2, "cell": {"a": 8.081}, "sites": [["Cu", "8a", 0.125, 0.125, 0.125], ["Al", "16d", 0.5, 0.5, 0.5], ["O", "32e", 0.2643, 0.2643, 0.2643]], "relaxed_in": "r²SCAN", "starting_structure": "a calculated one from the Materials Project", "slab": {"atoms": 84, "thickness_A": 12.1, "surface_cell": {"a": 8.08, "b": 8.08, "gamma": 88.9}}}, "values": {"mean_surface_energy_J_per_m2": null, "work_function_eV": null}, "ground_state": {"method": "r²SCAN", "program": "dft", "energy_above_hull_meV_per_atom": 74, "magnetic_order": "antiferromagnetic", "kind_of_order_is_decided_in_this_method": false}, "notes_on_the_results": {"notes": ["The slab, or the cell that it's set against, may not have kept the crystal's state of spins and orbitals. So its figures are unreliable, and none is given as a value.", "The remaining notes are on the crystal's structure and ground state.", "Another structure of this formula, one from the Materials Project in space group Cm, lies 8 meV per atom below the crystal.", "The magnetic order is undecided, since the lowest states are too close to rank with confidence.", "A distortion to a lower symmetry strains the crystal by up to 1.9% and shifts atoms by up to 0.05 Å, which is averaged out in the structure that is given."], "on_the_method": {"known_error": "None applies, since it gives no value."}}, "run_times": {"this_property": ["The learned potential PET-OMat, first guess at the structure, which DFT may not use (14 atoms): 12 s on 4 vCPUs (AMD EPYC).", "The learned potential PET-OMat, screening and relaxations of candidate slabs, 4 runs: from 96 s (at most 96 atoms, 1 face) to 11 min (at most 200 atoms, 1 face) on 16 vCPUs, summing to 25 min.", "r²SCAN relaxation in a fixed cell, with its SCF unconverged, 3 runs (spin-polarised, cell with vacuum): from 8.0 min (42 atoms, 49 k-points) to 23 min (84 atoms, 28 k-points) on 16 vCPUs, summing to 49 min.", "r²SCAN relaxation in a fixed cell, 3 runs (spin-polarised, cell with vacuum): from 41 min (42 atoms, 49 k-points, 11 steps) to 3.8 h (84 atoms, 28 k-points, 8 steps) on 32 vCPUs (AMD EPYC), summing to 5.2 h.", "r²SCAN relaxation in a fixed cell, 3 runs (spin-polarised, cell with vacuum): from 12 min (42 atoms, 49 k-points, 7 steps) to 85 min (84 atoms, 25 k-points, 12 steps) on 16 vCPUs, summing to 2.6 h.", "r²SCAN single point, 11 runs (spin-polarised): from 84 s (14 atoms, 1,500 k-points) to 68 min (84 atoms, 60 k-points, cell with vacuum) on 16 vCPUs, summing to 2.5 h.", "r²SCAN single point (84 atoms, 49 k-points, spin-polarised, cell with vacuum): 85 min on 32 vCPUs (AMD EPYC).", "r²SCAN single point, with its SCF unconverged, 2 runs (84 atoms, spin-polarised, cell with vacuum): 1.7 h (49 k-points) and 2.7 h (60 k-points) on 16 vCPUs.", "r²SCAN single point, out of memory (84 atoms, 60 k-points, spin-polarised, cell with vacuum): 14 s on 32 vCPUs (AMD EPYC).", "Together these used 384 vCPU-hours.", "These runs were for 6 cuts of its faces together."]}}